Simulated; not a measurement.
{"formula": "RbSmSe2", "space_group": "R-3m", "property": "Seebeck coefficient against doping and temperature", "of": {"carriers": "holes"}, "method": {"name": "Boltzmann equation at a constant relaxation time, on HSE06's bands without spin–orbit coupling, as our own script fitted them to its levels and r²SCAN's", "program": "Our DFT code and BoltzTraP2 26.3.1", "known_error": "In our only tests with gaps over 1 eV in r²SCAN, on three oxides and TiCoSb, whose gaps reach 2.2 eV, it fell short of all 14 measured coefficients, typically by a third. Those tests were with spin–orbit coupling."}, "notes": ["BoltzTraP2 interpolated the bands from 314 k-points that symmetry leaves distinct, and misses further points near the edges by about 1 meV.", "Each mass is that of one parabolic band with as many holes and the same conductivity or Seebeck coefficient.", "The values without an axis are for grains of all orientations side by side.", "While one sign of carrier conducts, the coefficient depends on how the relaxation time changes with energy, and not on its length. The second set of values has scattering in proportion to the density of states, which in doped crystals missed measurements by more, nearly always falling short, and sometimes had the wrong sign.", "Doping only moves the Fermi level in the static crystal's bands, which is crude at 10²¹ per cm³. Phonon drag and polarons are left out, and whether the crystal can be so doped or so heated isn't calculated.", "The remaining notes are on the crystal's structure and ground state.", "Sm is calculated as trivalent, with its 4f electrons held in the core, so their moment and levels are left out. Its PAW file is pslibrary's, regenerated with an added f projector that was set by agreement with VASP.", "Sm's empty 4f level may really lie below the conduction band, and narrow the gap.", "The gap in r²SCAN+rVV10 is usually too narrow, unless a real 4f level lies inside it."], "caution": "Some of these results are doubtful; see the notes after them.", "values": {"net_doping_per_cm3": [1e+18, 1e+19, 1e+20, 1e+21], "seebeck_coefficient_microvolt_per_K": {"300 K": [537, 340, 159, 35], "600 K": [629, 432, 239, 85], "900 K": [691, 493, 298, 135]}, "seebeck_coefficient_with_scattering_by_density_of_states_microvolt_per_K": {"300 K": [474, 279, 106, 6], "600 K": [567, 370, 180, 25], "900 K": [622, 424, 229, 57]}, "seebeck_coefficient_by_axis_microvolt_per_K": {"a": {"300 K": [539, 343, 162, 33], "600 K": [631, 433, 240, 80], "900 K": [689, 491, 296, 129]}, "c": {"300 K": [504, 308, 122, 79], "600 K": [604, 406, 220, 177], "900 K": [717, 520, 333, 209]}}, "conductivity_over_relaxation_time_1e18_per_ohm_m_s": {"300 K": [0.041, 0.41, 3.9, 27], "600 K": [0.035, 0.35, 3.4, 24], "900 K": [0.029, 0.29, 2.8, 22]}, "conductivity_over_relaxation_time_by_axis_1e18_per_ohm_m_s": {"a": {"300 K": [0.057, 0.56, 5.5, 39], "600 K": [0.049, 0.49, 4.8, 35], "900 K": [0.041, 0.41, 3.9, 31]}, "c": {"300 K": [0.0097, 0.096, 0.79, 2.3], "600 K": [0.0062, 0.062, 0.55, 3.8], "900 K": [0.0051, 0.051, 0.49, 4.6]}}, "fermi_level_below_the_valence_band_top_eV": {"300 K": [-0.1, -0.03, 0.04, 0.21], "600 K": [-0.25, -0.13, 0.0, 0.19], "900 K": [-0.44, -0.26, -0.07, 0.16]}, "conductivity_mass_in_electron_masses": {"300 K": [0.69, 0.69, 0.72, 1.0], "600 K": [0.81, 0.81, 0.84, 1.2], "900 K": [0.98, 0.98, 1.0, 1.3]}, "seebeck_mass_in_electron_masses": {"300 K": [1.4, 1.4, 1.4, 1.2], "600 K": [1.4, 1.4, 1.4, 1.5], "900 K": [1.5, 1.5, 1.6, 1.8]}, "highest_power_factor_over_relaxation_time_1e10_W_per_m_K2_s": {"300 K": 10, "600 K": 23, "900 K": 40}, "doping_at_that_power_factor_per_cm3": {"300 K": 1e+20, "600 K": 3e+20, "900 K": 1e+21}, "seebeck_coefficient_at_that_power_factor_microvolt_per_K": {"300 K": 139, "600 K": 160, "900 K": 135}, "gap_of_these_bands_eV": 2.66}, "structure": {"cell": {"a": 4.277, "c": 23.718}, "sites": [["Rb", "3a", 0, 0, 0], ["Sm", "3b", 0, 0, 0.5], ["Se", "6c", 0, 0, 0.2337]], "relaxed_in": "r²SCAN+rVV10", "starting_structure": "a measured one from the Crystallography Open Database"}, "ground_state": {"method": "r²SCAN+rVV10", "program": "our DFT code", "energy_above_hull_meV_per_atom": 0, "magnetic_order_without_4f_moments": "none"}, "notes_on_the_results": {"notes": ["The bands are r²SCAN's, corrected by a fit to HSE06's own levels at 56 k-points. Near the edges the fit misses a point that is left out of it by about 1 meV, on average.", "The bands have a gap of 2.66 eV, against a gap of 2.22 eV in r²SCAN. The 4f electrons of Sm are held in the core. That leaves out their moments, which would scatter the carriers, and their levels, which may lie in the gap and trap them.", "Within 0.3 eV of their top, the valence bands have maxima at Γ (one valley, shared by 2 bands) and at a point near k = (0.05, 0.01, 0.01) (one valley, 0.30 eV lower). Here k is in the reciprocal axes of the conventional cell. Valleys with a barrier of under 15 meV between them count as one.", "These bands leave out spin–orbit coupling, which our DFT code can't give with the PAW files that we made to hold 4f in the core. It would change the coefficient wherever it splits or moves a band's edge, and may well split the holes', which several bands share. In VASP's r²SCAN, the bands have a gap of 2.07 eV with it, and a gap of 2.23 eV without.", "The highest power factor is sought among the dopings of 10¹⁷ to 10²¹ per cm³ that give the coefficient the carriers' own sign, and leave the Fermi level within 0.5 eV of the gap. At 900 K it is still rising at one of those limits."]}, "run_times": {"this_property": ["Our DFT code, r²SCAN single point, 2 runs (4 atoms): 6 s (81 k-points) and 9 s (392 k-points) on 4 vCPUs (AMD EPYC).", "Our DFT code, r²SCAN single point with band energies, 7 runs (4 atoms, 81 k-points): from 5 s (bands at 8 k-points) to 17 s (bands at 156 k-points) on 4 vCPUs (AMD EPYC), summing to 60 s.", "Gaussian-process model of a hybrid's correction to the bands, 3 runs: 2 s each on 4 vCPUs (AMD EPYC), summing to 6 s.", "Our DFT code, HSE06 single point with band energies, 2 runs (4 atoms, 49 k-points, light settings): 71 s (bands at 20 k-points) and 1.8 min (bands at 28 k-points) on 16 vCPUs (AMD EPYC).", "BoltzTraP2, band interpolation and Boltzmann transport (4 atoms, 4 bands, 314 irreducible k-points): 7 s on 4 vCPUs (AMD EPYC).", "BoltzTraP2, band interpolation and search for valleys (4 atoms, 4 bands, 314 irreducible k-points): 6 s on 4 vCPUs (AMD EPYC).", "Together these used 53 vCPU-minutes."]}}